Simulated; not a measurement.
{"series": "Guests making the same hops into vacancies of amorphous Ta₃₆Si₁₄N₅₀, in which only the guest changes", "guest": "Be", "host": "amorphous Ta₃₆Si₁₄N₅₀", "what": "One Be atom on a site of Ta, hopping into a vacancy of that site's element beside it. A real glass needn't diffuse by vacancies, which can close up, above all when it's warm.", "method": "Plane-wave PAW DFT in our DFT code, in neutral cells at the host's own lattice, with a Gaussian smearing of 0.1 eV and no vibrational terms. r²SCAN relaxed the atoms to about 0.025 eV/Å, and ran climbing-image elastic bands to 0.06, at the one k-point (¼, ¼, ¼) and without the program's default test that a top has only one unstable direction. Its energies are single points with a search for lower electronic states, on a shifted 2×2×2 mesh, with a smooth cutoff centred on 510 eV, and are extrapolated to no smearing. PBEsol and RPBE have the same structures, scaled to the host's volume in that functional, with no relaxation or search of their own, so a very low barrier can come out negative. They start from r²SCAN's state, or for a foreign guest from V to Ni afresh, with a moment on it.", "search": "The learned potential PET-MAD-S 1.6 tried 24 random vacancies, each with up to three of its nearest like atoms. 20 stayed open at both ends of a hop with a barrier, and each took its easiest such hop. r²SCAN ran 12 of them for the host's own atom, and these are among those that it confirmed. So they aren't a fair sample of all its sites, and probably favour that atom over a guest. A guest starts from that atom's band. The potential also relaxed three bowed paths for it, and r²SCAN ran the lowest that went another way, if that was about as low. Other neighbours' hops, and the vacancy's way back round the guest, weren't tried.", "definitions": "The substitution energy is that of exchanging a host atom for the guest, with both elements as reservoirs. It and the binding count from any lower state to which the host relaxed once its atom was put back (host_settled_by_eV). A vacancy's formation energy is against its own element too. The binding is positive where the guest makes the vacancy cheaper to form. The barrier is the path's top over its start. The activation over the host's own atom is the guest's barrier, less that atom's on the same hop and less the binding. An element's reference is its crystal, relaxed in each functional: hexagonal close-packed Be; body-centred cubic Ta. A rate is (kT/h) exp(−barrier/kT), with that prefactor assumed, for a guest that is already at the start. It ignores the hop back, and so is no rate of diffusion. Neighbours lie within 0.45 Å of the sum of the two covalent radii. Charges and volumes are Bader's, and are null where the program warned of unstable basins at or beside the guest, and for Be, whose charges proved erratic. Moments are Hirshfeld's, and in a host that is otherwise no magnet a small one on the cell alone may be an artefact. atoms_near lists those within 3.6 Å of the guest, by their x, y and z from it in Å. band is at the one k-point, and gives each image's distance of the guest from its start in Å, and its energy in eV. Of the other bands, an unfinished one was usually stopped as too high, so its top is no saddle, and one to no well ends under 0.05 eV below its top. band's_warnings are the program's own codes. estimated_change_at_a_relaxed_volume_eV comes from the pressures and the bulk modulus, and isn't included in any value.", "lab_check": "This sort of host hasn't been checked. In metallic glasses, changes between guests in the main method's mean activation over the host's own atom missed those in measured activation energies of diffusion by 105% of their size.", "known_errors": "Sites differ, and one guest's barriers in one host scatter by a median 60% of their mean. A missed path leaves a barrier too high. Twice as many bowed paths from another seed moved 48 barriers by a mean of 0.000 eV (0.0% of their mean size). Going from the one k-point to the mesh moved 1309 barriers of voids and vacancies by a mean of 0.05 eV (5% of their mean size), and a 3×3×3 mesh then moved 16 voids' barriers by a mean of 0.02 eV (1% of their mean size). VASP's r²SCAN, on the same structures, differed from 23 barriers by a mean of 0.005 eV (0.5% of their mean size). The test of a top's order left 13 voids' barriers unchanged, 12 of them in metallic glasses. Three more, in trial cells of nitrides, gave no comparison, as the repeat found a lower start. No larger cell was tried.", "the_host": {"cells": "3 periodic cells with no surface, chosen from four or five for a low energy and no strong Bragg peak, though so small a cell can be partly ordered or demixed. Learned potentials quenched them from the melt (NEP89, under 1 GPa, at about 500 K/ps; PET-MAD-S 1.6 at about 200 K/ps), with springs to keep hot anions from pairing. The learned PET-MAD-S 1.6 annealed each briefly and kept whichever of 320 or more local disturbances, swaps of unlike atoms among them, lowered it, and r²SCAN relaxed it to about zero stress. Such a glass can still settle further, and a deposited film can be more porous, less pure or crystalline.", "atoms_in_a_cell": {"N": 56, "Si": 16, "Ta": 40}, "in_r²SCAN_without_spin": {"density_g_cm3": 10.23, "one_cell's_rough_bulk_modulus_GPa": 190, "states_at_the_Fermi_level_per_eV_and_atom": 0.2}}, "over_the_hops": {"on_Ta_sites": {"substitution_energy_eV": {"count": 1, "mean": {"r²SCAN": 0.35, "PBEsol": 0.68, "RPBE": 0.3}, "methods'_agreement_beyond_0.05_eV": {"on_each_member's_sign": {"agree": 1, "disagree": 0}}}, "binding_to_the_vacancy_eV": null, "barrier_eV": null, "activation_over_the_host's_own_atom_eV": null}}, "hops": [{"hop": 1, "cell": 2, "between_sites_of": "Ta", "no_barrier": "The guest hardly rests at its start, as its path rises by under 0.05 eV, on the band or in the single points.", "no_binding": "The guest's places with and without the vacancy are 1.4 Å apart, so the difference between two sites might count as binding.", "substitution_energy_eV": {"r²SCAN": 0.35, "PBEsol": 0.68, "RPBE": 0.3}, "barrier_of_the_host's_own_atom_eV": {"r²SCAN": 1.01, "PBEsol": 0.99, "RPBE": 1.01}, "vacancy's_formation_energy_with_no_guest_eV": {"r²SCAN": 2.25, "PBEsol": 2.56, "RPBE": 1.8}, "in_r²SCAN": {"with_no_vacancy": {"distance_from_the_site_Å": 0.7, "neighbours": {"N": {"count": 3, "shortest_Å": 1.65, "mean_Å": 1.69}, "Ta": {"count": 3, "shortest_Å": 2.52, "mean_Å": 2.74}}, "charge_e": null, "moment_μB": 0.0}, "at_the_start": {"neighbours": {"N": {"count": 3, "shortest_Å": 1.63, "mean_Å": 1.67}, "Ta": {"count": 2, "shortest_Å": 2.93, "mean_Å": 3.0}}, "charge_e": null, "moment_μB": 0.0, "atoms_near": "N -0.81 1.30 0.56; N 1.41 -0.72 0.50; N -0.70 -0.78 -1.36; Si 0.92 -2.35 0.42; N -0.49 -2.19 1.41; Ta -2.73 0.90 0.57; N -0.25 2.03 -2.25; Ta -1.78 0.78 -2.37; Ta -2.38 -1.84 -1.16; Si -0.90 3.03 0.74; Ta 3.05 -0.08 1.20; N 1.02 -2.88 -1.23; N 1.75 -0.22 -2.81; Ta 0.33 -1.52 -2.96; Ta 2.47 2.38 0.40; N 2.15 1.12 2.58"}}}], "run_times": ["r²SCAN relaxations and elastic bands in our DFT code, for a hop into a vacancy (111 atoms): 35 s on one H200.", "searches for lower electronic states, and single points in r²SCAN, PBEsol and RPBE, in our DFT code, 3 runs (111 to 112 atoms): 42 to 115 s each on one H200.", "a search for paths on the learned potential PET-MAD-S 1.6 (111 atoms): 460 s on 4 vCPUs (AMD EPYC).", "r²SCAN relaxations and elastic bands in our DFT code, for a hop into a vacancy (111 atoms): 63 s on one H100.", "searches for lower electronic states, and single points in r²SCAN, PBEsol and RPBE, in our DFT code, 3 runs (111 to 112 atoms): 43 to 117 s each on one H100.", "r²SCAN relaxations in our DFT code, of a guest on the host's site (112 atoms): 465 s on 8 vCPUs (Intel Xeon).", "r²SCAN relaxation of an element's crystal in our DFT code, 2 runs (1 to 2 atoms): 7 to 11 s each on 8 vCPUs (AMD EPYC).", "PBEsol relaxation of an element's crystal in our DFT code, 2 runs (1 to 2 atoms): 6 to 8 s each on 8 vCPUs (AMD EPYC).", "RPBE relaxation of an element's crystal in our DFT code, 2 runs (1 to 2 atoms): 6 to 9 s each on 8 vCPUs (AMD EPYC)."]}